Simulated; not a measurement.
{"formula": "CuAl3As2Se2", "space_group": "P-4m2", "property": "Seebeck coefficient against doping and temperature", "of": {"carriers": "holes"}, "method": {"name": "Boltzmann equation at a constant relaxation time, on r²SCAN's bands with spin–orbit coupling", "program": "The DFT code and BoltzTraP2 26.3.1", "known_error": "In our only tests with gaps over 1 eV in r²SCAN, on three oxides and TiCoSb, whose gaps reach 2.2 eV, it fell short of all 14 measured coefficients, typically by a third. Our checks add no k-points between the lines that a note describes, so a value can occasionally be off by several times what they show, above all where many bands cross near an edge, as in a supercell."}, "notes": ["Each mass is that of one parabolic band with as many holes and the same conductivity or Seebeck coefficient.", "The values without an axis are for grains of all orientations side by side.", "While one sign of carrier conducts, the coefficient depends on how the relaxation time changes with energy, and not on its length. The second set of values has scattering in proportion to the density of states, which in doped crystals missed measurements by more, nearly always falling short, and sometimes had the wrong sign.", "Doping only moves the Fermi level in the static crystal's bands, which is crude at 10²¹ per cm³. Phonon drag and polarons are left out, and whether the crystal can be so doped or so heated isn't calculated.", "The remaining notes are on the crystal's structure and ground state.", "r²SCAN puts Cu's and Ag's filled d levels too high, so such a compound's gap is typically 0.6 to 1.1 eV too narrow, and can close."], "caution": "Some of these results are doubtful; see the notes after them.", "values": {"net_doping_per_cm3": [1e+18, 1e+19, 1e+20, 1e+21], "seebeck_coefficient_microvolt_per_K": {"300 K": [601, 404, 222, 90], "600 K": [714, 516, 321, 144], "900 K": [749, 563, 366, 175]}, "seebeck_coefficient_with_scattering_by_density_of_states_microvolt_per_K": {"300 K": [484, 290, 125, 56], "600 K": [628, 431, 243, 109], "900 K": [655, 507, 313, 146]}, "seebeck_coefficient_by_axis_microvolt_per_K": {"a": {"300 K": [610, 413, 231, 95], "600 K": [721, 523, 328, 148], "900 K": [754, 568, 370, 177]}, "c": {"300 K": [555, 358, 170, 24], "600 K": [648, 450, 254, 87], "900 K": [682, 512, 316, 143]}}, "conductivity_over_relaxation_time_1e18_per_ohm_m_s": {"300 K": [0.026, 0.25, 2.4, 17], "600 K": [0.019, 0.19, 1.9, 16], "900 K": [0.017, 0.16, 1.6, 15]}, "conductivity_over_relaxation_time_by_axis_1e18_per_ohm_m_s": {"a": {"300 K": [0.032, 0.32, 3.1, 24], "600 K": [0.026, 0.26, 2.5, 23], "900 K": [0.023, 0.23, 2.3, 21]}, "c": {"300 K": [0.012, 0.12, 1.0, 3.5], "600 K": [0.0057, 0.056, 0.52, 2.9], "900 K": [0.0037, 0.037, 0.35, 2.5]}}, "undoped_seebeck_coefficient_microvolt_per_K": {"600 K": -655, "900 K": -491}, "undoped_seebeck_coefficient_with_scattering_by_density_of_states_microvolt_per_K": {"600 K": -1061, "900 K": -746}, "undoped_seebeck_coefficient_by_axis_microvolt_per_K": {"a": {"600 K": -628, "900 K": -450}, "c": {"600 K": -844, "900 K": -732}}, "undoped_conductivity_over_relaxation_time_1e18_per_ohm_m_s": {"600 K": 2.1e-05, "900 K": 0.0032}, "undoped_conductivity_over_relaxation_time_by_axis_1e18_per_ohm_m_s": {"a": {"600 K": 2.7e-05, "900 K": 0.0042}, "c": {"600 K": 7.6e-06, "900 K": 0.0014}}, "undoped_carriers_of_each_sign_per_cm3": {"600 K": 250000000000000.0, "900 K": 4.3e+16}, "fermi_level_below_the_valence_band_top_eV": {"300 K": [-0.1, -0.04, 0.03, 0.13], "600 K": [-0.29, -0.17, -0.04, 0.11], "900 K": [-0.49, -0.31, -0.13, 0.07]}, "conductivity_mass_in_electron_masses": {"300 K": [1.1, 1.1, 1.2, 1.6], "600 K": [1.5, 1.5, 1.5, 1.7], "900 K": [1.7, 1.7, 1.7, 1.9]}, "seebeck_mass_in_electron_masses": {"300 K": [2.3, 2.3, 2.5, 3.2], "600 K": [2.8, 2.8, 2.8, 2.9], "900 K": [2.7, 2.7, 2.7, 2.6]}, "highest_power_factor_over_relaxation_time_1e10_W_per_m_K2_s": {"300 K": 15, "600 K": 34, "900 K": 46}, "doping_at_that_power_factor_per_cm3": {"300 K": 5e+20, "600 K": 8e+20, "900 K": 1e+21}, "seebeck_coefficient_at_that_power_factor_microvolt_per_K": {"300 K": 125, "600 K": 160, "900 K": 175}, "gap_of_these_bands_eV": 1.37}, "structure": {"cell": {"a": 3.972, "c": 11.271}, "sites": [["Cu", "1a", 0, 0, 0], ["Al", "1d", 0, 0, 0.5], ["Al", "2f", 0.5, 0.5, 0.2469], ["As", "2g", 0, 0.5, 0.3728], ["Se", "2g", 0, 0.5, 0.8779]], "relaxed_in": "r²SCAN", "starting_structure": "a calculated one, made by putting other elements into a structure from the Materials Project or the Crystallography Open Database and relaxing it with the learned potential PET-OMat"}, "ground_state": {"method": "r²SCAN", "program": "dft", "energy_above_hull_meV_per_atom": 10, "magnetic_order": "none"}, "notes_on_the_results": {"notes": ["The undoped crystal's own electrons and holes change the coefficient by 10 μV/K or more up to 10¹⁸ per cm³ at 900 K, and the second set's often at heavier doping and lower temperature too. Those values hang on the gap, and on giving electrons and holes the same relaxation time. r²SCAN usually makes a gap too narrow. HSE06 gives these bands a gap of 1.97 eV.", "The bands have a gap of 1.37 eV, against a gap of 1.40 eV without spin–orbit coupling.", "Within 0.3 eV of their top, the valence bands have maxima at Γ (one valley) and at Γ (one valley, 0.03 eV lower).", "The sums count the calculated bands' states within 1.2 eV of the band edges, with BoltzTraP2's limit on the Fermi function's argument (fd._FD_XMAX) set to 60. For the second set, our script finds the mean squared velocity at each energy in bins of 0.005 meV, on up to eight randomly shifted k-meshes.", "BoltzTraP2 interpolated the bands from 719 k-points that symmetry leaves distinct, and misses further points near the edges by about 1 meV. The crystal's lattice planes lie up to 11.3 Å apart, so each k-point near a band edge was put on a line of 16 across the zone, at right angles to those planes. As a check, the sums were repeated with lines of half as many, and with a Fourier series that is smoother from one line to the next, each time with other random shifts. That changes the given tables of Seebeck coefficients and conductivities by 1% or less, with a coefficient's size taken as at least 86 μV/K and at most 500.", "The undoped values hang on the gap, and the coefficient above all on the assumption that electrons and holes have the same relaxation time. At 600 and 900 K they hold only for a perfect crystal, since a real one's defects can outnumber so few carriers. At 300 K so few carriers cross the gap that they aren't given.", "The highest power factor is sought among the dopings of 10¹⁷ to 10²¹ per cm³ that give the coefficient the carriers' own sign, and leave the Fermi level within 0.5 eV of the gap. At 900 K it is still rising at one of those limits."]}, "run_times": {"this_property": ["r²SCAN+SOC single point with band energies, 3 runs (8 atoms, 50 k-points): from 14 s (bands at 33 k-points) to 73 s (bands at 93 k-points) on 16 vCPUs, summing to 1.9 min.", "r²SCAN+SOC single point with band energies, 4 runs (8 atoms, 50 k-points): from 22 s (bands at 3 k-points) to 2.6 min (bands at 180 k-points) on 4 vCPUs, summing to 8.0 min.", "BoltzTraP2, band interpolation and Boltzmann transport, 3 runs (8 atoms, 14 bands): from 27 s to 33 s (both of those: 719 irreducible k-points) on 4 vCPUs (AMD EPYC), summing to 88 s.", "BoltzTraP2, band interpolation and search for valleys (8 atoms, 14 bands, 184 irreducible k-points): 11 s on 4 vCPUs (AMD EPYC).", "Together these used 68 vCPU-minutes."]}}